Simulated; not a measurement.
{"material": "amorphous Ge₃₂Sb₁₅Se₂₈Te₂₅", "nominal_atomic_percent": {"Ge": 32.0, "Sb": 15.0, "Se": 28.0, "Te": 25.0}, "how_its_cells_were_made": "A learned potential (a NEP) cooled 6 melts of about 100 atoms (starting temperature 1200 K) at 0.7 K/ps, under 0.3 GPa, and another, PET-MAD, annealed them. VASP, in r²SCAN+rVV10 without spin, then relaxed each glass's atoms and volume at 0 K. The melts were cooled under a load, which was chosen to bring six trial glasses near their measured densities. So fast a quench leaves more disorder than a real glass has, and the composition may really crystallise or unmix.", "cell": "Number 4 of 6. One cell's values scatter about the glass's.", "atoms_in_the_cell": {"Ge": 32, "Sb": 16, "Se": 28, "Te": 25}, "structure": {"method": "A learned potential's quench, last relaxed in r²SCAN+rVV10 by our DFT code.", "cubic_cell_side_angstrom": 14.412, "positions_angstrom": {"Ge": [[13.73, 12.41, 7.81], [11.05, 12.51, 5.18], [11.45, 1.08, 2.79], [14.38, 3.51, 13.36], [0.45, 0.89, 10.6], [8.62, 7.13, 5.43], [14.21, 9.51, 4.03], [4.01, 6.33, 12.46], [0.11, 9.53, 12.73], [5.62, 13.82, 2.82], [10.22, 3.37, 8.59], [6.58, 3.96, 13.86], [13.94, 0.46, 3.01], [12.18, 4.94, 1.46], [3.36, 13.56, 8.68], [7.43, 10.97, 0.34], [9.16, 1.65, 11.44], [3.0, 4.09, 12.02], [9.49, 10.9, 6.17], [11.81, 9.03, 0.39], [4.29, 10.26, 2.62], [2.02, 13.79, 4.08], [4.16, 7.11, 0.38], [3.56, 8.41, 11.18], [8.72, 6.68, 14.26], [9.89, 10.09, 8.49], [4.48, 2.19, 11.22], [6.23, 4.67, 8.52], [7.53, 9.88, 10.85], [6.04, 2.09, 5.58], [6.57, 7.31, 1.07], [13.34, 4.18, 4.35]], "Sb": [[10.85, 4.99, 11.73], [4.06, 10.72, 12.51], [8.1, 0.35, 9.18], [5.2, 3.81, 1.82], [6.43, 10.56, 7.76], [11.1, 5.78, 7.61], [14.08, 4.28, 6.96], [12.93, 11.87, 3.42], [2.84, 13.29, 0.44], [2.42, 3.2, 7.41], [3.73, 10.66, 6.69], [4.93, 6.1, 5.25], [10.33, 12.79, 9.37], [12.96, 1.13, 13.38], [11.46, 12.37, 13.39], [12.57, 8.19, 5.82]], "Se": [[12.19, 6.32, 9.88], [2.41, 11.21, 8.84], [10.84, 1.37, 0.41], [3.55, 0.71, 2.18], [1.27, 11.54, 12.52], [14.33, 14.15, 0.68], [8.7, 3.98, 10.4], [7.49, 12.2, 5.97], [11.88, 13.84, 7.0], [2.27, 3.31, 14.16], [10.58, 7.18, 1.38], [9.09, 1.76, 7.24], [3.28, 9.35, 0.44], [6.78, 5.65, 2.84], [14.18, 8.93, 0.68], [9.42, 7.32, 12.1], [6.89, 9.35, 2.25], [2.0, 11.83, 2.42], [13.29, 6.32, 3.29], [6.45, 9.39, 13.06], [5.6, 12.77, 0.43], [6.26, 5.58, 12.1], [13.48, 5.66, 13.75], [9.03, 7.33, 7.92], [8.9, 4.28, 0.01], [6.38, 8.2, 5.65], [9.76, 9.18, 4.57], [6.94, 4.4, 6.09]], "Te": [[3.68, 5.75, 8.03], [2.89, 8.2, 3.97], [0.55, 6.9, 6.85], [2.96, 0.1, 11.53], [11.9, 2.23, 10.22], [0.74, 3.76, 10.72], [8.97, 12.46, 12.07], [10.64, 11.11, 1.49], [5.41, 1.97, 8.75], [2.53, 6.11, 2.13], [0.62, 11.64, 5.49], [5.92, 12.06, 10.22], [4.19, 13.35, 5.85], [12.56, 9.82, 8.16], [5.55, 8.12, 9.5], [9.46, 13.97, 3.65], [7.07, 1.89, 2.89], [0.96, 0.4, 7.95], [6.47, 1.54, 12.84], [1.0, 7.93, 10.83], [10.89, 3.25, 4.19], [11.87, 9.76, 12.2], [0.21, 3.03, 2.42], [3.46, 2.74, 4.86], [12.91, 12.71, 10.55]]}}, "density": {"method": "The volume that VASP's r²SCAN+rVV10 gave after the learned potential's quench.", "known_error": "It was about 4% under the measured density in 32 chalcogenide glasses and films.", "g_per_cm3": 5.37}, "thermal_conductivity": {"method": "Calculated by the harmonic theory of Allen and Feldman, in r²SCAN+rVV10 without spin, by our plane-wave PAW DFT code. That relaxed the cell's atoms again at its volume, to 0.003 eV/Å, and found its force constants by perturbation theory, at 300 eV and Γ. They were interpolated to 4×4×4 wavevectors. The long-ranged forces of the Born charges are left out in this cell, where the filled and empty levels at that k-point, which may be a defect's, lie within 0.5 eV, and the levels there are smeared by 0.05 eV. A mode's diffusivity sums its couplings to the others by the heat flux, and we gave that sum's delta function a Gaussian's standard deviation of 0.34 meV, which is four spacings of the lower half of the modes. The modes have Bose–Einstein statistics, and the structure is frozen at every temperature. Anharmonicity, the long free paths of sound waves, any electrons' heat and a film's interfaces are left out.", "known_error": "It usually reads low, and it failed its check on changes. For about 35 chalcogenide glasses and films at room temperature, it gave a median of about 0.75 of the measured value, and 0.6 to 1.15 for eight in ten. Most bulk selenides read about 0.7, as did Ge₂Sb₂Te₅, the best-measured film, while one laboratory's films and two Te-rich glasses mostly read high. It followed the changes among bulk Ge–Ga–Se glasses, but among like tellurides it did worse than assuming none. Other temperatures are unchecked, and many such glasses soften or crystallise below 600 K.", "at_300_k_w_per_m_k": 0.164, "along_x_y_and_z_at_300_k_w_per_m_k": [0.173, 0.167, 0.153], "by_temperature_w_per_m_k": {"100 K": 0.152, "150 K": 0.159, "200 K": 0.162, "250 K": 0.164, "300 K": 0.164, "400 K": 0.165, "500 K": 0.166, "600 K": 0.166}}, "run_times": ["r²SCAN+rVV10 relaxation, perturbation theory and Allen–Feldman sums in our DFT code (101 atoms): 1,005 s on 16 vCPUs (AMD EPYC)."]}